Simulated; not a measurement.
{"formula": "Ba2FeO3F", "space_group": "P4/nmm", "property": "lattice thermal conductivity", "of": {"temperature_K": 300}, "method": {"name": "the phonons' Boltzmann equation with three-phonon, four-phonon and isotope scattering but none by spins, and wave-like tunnelling between branches, on forces from r²SCAN+U", "program": "The DFT code, phono3py 4.13 and FourPhonon 1.3, with our own scripts for the force constants", "known_error": "In our test of r²SCAN near 300 K on 44 crystals that are bonded in three dimensions, it lay typically 13% above single crystals' measured values and 50% above polycrystals', and one in ten was off by a factor of 2. None of those was a metal or a magnet, or held hydrogen."}, "notes": ["The crystal is taken as perfectly ordered, and any mixing of its elements on one kind of site, as in a solid solution, would usually lower the conductivity, and greatly if their masses differ widely.", "The conductivity is a mean over directions, for the perfect lattice as it is at 0 K, whether or not that survives to this temperature.", "The force constants were fitted to the forces in 38 randomly displaced supercells, with Born charges found by perturbation theory with PBEsol+U, on the crystal as relaxed in that, with a U of 3.5 eV on Fe.", "The strongest bonds set the cubic forces' share, which says little of a loosely held atom.", "The carriers' medians are weighted by the heat that each mode carries, and that of the free path needn't be the product of the other two. These medians follow whichever modes still carry the heat, so more scattering can raise them.", "The carriers' speed along a direction is only its part that way, and the figures that name no direction are of the mean.", "Branches are counted from the lowest at each wavevector.", "The phonons' mesh has 507 wavevectors, and a listed mode's share of the heat is that of all its equivalent wavevectors together. The modes nearest Γ also stand for the longer waves that the mesh misses, so their shares, and those of the lowest frequencies, depend on the mesh.", "Tunnelling between branches is in the conductivity, and is left out of the shares of the heat and of the medians.", "An element's sites are numbered in the order in which the structure lists them.", "The heat capacity and the diffusivity too are the vibrations' alone.", "Wavevectors q are in the reciprocal axes of the conventional cell.", "The remaining notes are on the crystal's structure and ground state.", "In our tests on oxides, the gap in r²SCAN with a U missed measured ones by 0.5 eV on average, and was about as often too wide as too narrow.", "r²SCAN+U can choose the wrong magnetic order, or give one to a crystal that really has none."], "values": {"conductivity_W_per_m_K": 4.1, "conductivity_by_axis_W_per_m_K": {"a": 5.1, "b": 5.1, "c": 2.0}, "isotopically_pure_conductivity_W_per_m_K": 4.1, "conductivity_in_100_nm_grains_W_per_m_K": 3.0, "conductivity_by_axis_within_one_100_nm_grain_W_per_m_K": {"a": 3.9, "b": 3.9, "c": 1.3}, "frequency_below_which_heat_is_carried_in_100_nm_grains_cm-1": {"50%": 71, "90%": 323}, "percent_of_heat_by_the_lowest_three_branches_in_100_nm_grains": 45, "lattice_thermal_diffusivity_mm2_per_s": 1.8, "isochoric_heat_capacity_MJ_per_m3_K": 2.27, "heat_carriers": {"median_free_path_nm": 23, "median_speed_km_per_s": 2.3, "median_lifetime_ps": 8.5, "percent_of_heat_capacity_that_carries_half_the_heat": 1.2}, "heat_carriers_along_the_best_direction": {"median_speed_km_per_s": 2.0, "median_lifetime_ps": 7.8, "percent_of_heat_capacity_that_carries_half_the_heat": 1.0}, "heat_carriers_along_the_worst_direction": {"median_speed_km_per_s": 2.0, "median_lifetime_ps": 22, "percent_of_heat_capacity_that_carries_half_the_heat": 0.14}, "frequency_below_which_heat_is_carried_cm-1": {"50%": 56, "90%": 271}, "percent_of_heat_by_frequency_cm-1": {"0 to 50": 43, "50 to 100": 33, "100 to 150": 7, "150 to 200": 2, "200 to 250": 4, "250 to 300": 3, "300 to 350": 3, "350 to 400": 3, "over 400": 3}, "percent_of_heat_by_branch": {"1": 24, "2": 19, "3": 11, "4": 7, "5": 11, "6": 2, "7 to 42": 25}, "modes_that_carry_the_most_heat": [{"branch": 3, "at": "q = (1/13, 0, 0)", "equivalent_wavevectors": 4, "frequency_cm-1": 33, "speed_km_per_s": 5.0, "lifetime_ps": 30, "percent_of_heat": 4.8}, {"branch": 1, "at": "q = (1/13, 0, 0)", "equivalent_wavevectors": 4, "frequency_cm-1": 16, "speed_km_per_s": 2.6, "lifetime_ps": 100, "percent_of_heat": 4.4}, {"branch": 5, "at": "q = (1/13, 0, 1/3)", "equivalent_wavevectors": 8, "frequency_cm-1": 49, "speed_km_per_s": 3.6, "lifetime_ps": 18, "percent_of_heat": 3.0}, {"branch": 2, "at": "q = (1/13, 0, 1/3)", "equivalent_wavevectors": 8, "frequency_cm-1": 29, "speed_km_per_s": 3.0, "lifetime_ps": 24, "percent_of_heat": 2.8}, {"branch": 2, "at": "q = (1/13, 0, 0)", "equivalent_wavevectors": 4, "frequency_cm-1": 23, "speed_km_per_s": 3.4, "lifetime_ps": 37, "percent_of_heat": 2.8}, {"branch": 1, "at": "q = (1/13, 0, 1/3)", "equivalent_wavevectors": 8, "frequency_cm-1": 27, "speed_km_per_s": 2.5, "lifetime_ps": 26, "percent_of_heat": 2.2}, {"branch": 5, "at": "q = (0, 0, 1/3)", "equivalent_wavevectors": 2, "frequency_cm-1": 36, "speed_km_per_s": 4.4, "lifetime_ps": 22, "percent_of_heat": 1.9}, {"branch": 1, "at": "q = (1/13, 1/13, 0)", "equivalent_wavevectors": 4, "frequency_cm-1": 22, "speed_km_per_s": 2.3, "lifetime_ps": 58, "percent_of_heat": 1.8}], "heat_capacity_weighted_anharmonic_linewidth_percent_of_frequency": 3.0, "cubic_forces_at_classical_thermal_displacements_percent_of_harmonic": 18, "four_phonon_percent_of_heat_carrying_phonons_scattering": 7, "tunnelling_percent_of_conductivity": 7}, "structure": {"origin_choice": 2, "cell": {"a": 3.977, "c": 14.068}, "sites": [["Ba", "2c", 0.25, 0.25, 0.1044], ["Ba", "2c", 0.25, 0.25, 0.3773], ["Fe", "2c", 0.25, 0.25, 0.7738], ["O", "2c", 0.25, 0.25, 0.9098], ["O", "4f", 0.75, 0.25, 0.25], ["F", "2c", 0.25, 0.25, 0.572]], "relaxed_in": "r²SCAN+U (U = 2.5 eV on Fe)", "starting_structure": "a calculated one from the Open Quantum Materials Database"}, "ground_state": {"method": "r²SCAN+U", "program": "dft", "energy_above_hull_meV_per_atom": 0, "magnetic_order": "antiferromagnetic"}, "notes_on_the_results": {"notes": ["The forces are those of the antiferromagnetic state that was calculated, at 0 K. Its spins then have less symmetry than the crystal, so the fit averages the force constants over their domains, and misses the harmonic forces by 1.1%. Heat that the spins carry is left out, and so is their scattering of phonons. That scattering would lower the lattice's part, above all where the spins are disordered. In our test at 300 K, MnF₂, MnO and MnTe, and NiO and Fe₂O₃ with a U, came out at 0.7 to 1.4 times their measured conductivities, but Cr₂O₃ at 3.4 times.", "The conductivity would be 9% higher without four-phonon scattering, and unchanged in the relaxation-time approximation.", "Our own correction for the longest sound waves, which phono3py's mesh samples poorly, gives 12% of the conductivity.", "The grains' walls are taken to scatter every phonon. The conductivity in grains includes 0.28 W/(m K) of tunnelling, which was calculated again with the walls' scattering added to the modes' widths. The values by axis within one grain include tunnelling.", "Tunnelling isn't calculated again for the mean values without four-phonon scattering and with one isotope of each element, but is held at 0.28 W/(m K).", "By the fitted force constants, the lowest optical mode at Γ is 43 cm⁻¹, moving the atoms mostly perpendicular to c, with 70% of its kinetic energy on Ba (43% on Ba2 and 28% on Ba1), 15% on Fe and 12% on O; and the lowest mode of the waves that double the cell, at Z, is 23 cm⁻¹, moving the atoms mostly perpendicular to c, with 70% of its kinetic energy on Ba (43% on Ba1 and 27% on Ba2), 15% on Fe and 13% on O. Under 40 cm⁻¹ the fit can be off by tens of cm⁻¹, and can hide a weak instability. A mode can be low because its atoms are heavy, so these shares needn't show which atom is held most loosely.", "A separate calculation of its harmonic spectrum, by frozen waves, found no imaginary mode at its own wavevectors."]}, "run_times": {"this_property": ["Drawing of randomly displaced supercells: 2 s on 4 vCPUs (AMD EPYC).", "r²SCAN+U single point, 42 runs (spin-polarised): from 12 s (84 atoms, 2 k-points) to 1.7 min (140 atoms, 6 k-points) on 16 vCPUs, summing to 27 min.", "PBEsol+U single point (28 atoms, 32 k-points, spin-polarised): 19 s on 4 vCPUs (AMD EPYC).", "PBEsol+U single point (28 atoms, 100 k-points, spin-polarised): 16 s on 16 vCPUs (AMD EPYC).", "PBEsol+U relaxation (28 atoms, 32 k-points, spin-polarised, 7 steps): 27 s on 16 vCPUs (AMD EPYC).", "PBEsol+U single point with band energies, 2 runs (28 atoms, 100 k-points, spin-polarised): 32 s (bands at 34 k-points) and 37 s (bands at 62 k-points) on 16 vCPUs (AMD EPYC).", "PBEsol+U DFPT permittivity and Born charges with their ground state (28 atoms, 32 k-points, further k-points of its own for the field's response, spin-polarised): 54 s on 16 vCPUs (AMD EPYC).", "phono3py and FourPhonon, phonon Boltzmann transport with three-phonon scattering and randomly sampled four-phonon processes, after a fit of force constants to given forces (14 atoms, 507 three-phonon q-points): 3.5 min on 16 vCPUs (AMD EPYC).", "Together these used 8.9 vCPU-hours."]}}